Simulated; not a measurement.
{"fragment": "Si2H6", "formula": "Si2H6", "covered_by": "Cl*, 6 in the cell, or 5.3 a nm²", "face": "Mo(110)", "about": "Part of a network of reactions for the thermal atomic layer deposition of Mo on itself. The slab was cut from the crystal at rev-vdW-DF2's lattice (a = 3.149 Å), and is 6.7 Å thick, with its lowest 50% of atoms held. In rev-vdW-DF2's tests of this slab with Cl, CO and an adatom, a finer k-mesh than the energies' moved an energy of adsorption by up to 0.03 eV (1.5%), a wider cell (where the site was the same) by 0.02 eV (0.8%), and more held layers by 0.02 eV (0.9%), where the percentages are of those energies' mean size. ", "method": "Plane-wave PAW DFT in our DFT code. rev-vdW-DF2 made the structures and vibrations, from starts that learned potentials proposed, and r²SCAN+rVV10, optB88-vdW and RPBE are single points on those structures. optB88-vdW is close kin to rev-vdW-DF2, so their agreement shows little. RPBE has no dispersion, so it binds large fragments too weakly, to the slab and to each other. A star marks what is adsorbed. Energies are electronic, with no zero-point energy unless they say so. PET-MAD ran with D3 dispersion. The slab is Mo64, with its lowest 32 atoms held, in a cell of 1.12 nm² by 22.5 Å, with a dipole correction. Its k-mesh is 2×2 shifted for structures and 3×3 for energies, which are extrapolated from a Gaussian smearing of 0.2 eV. Each energy had a search for lower electronic states. rev-vdW-DF2's also tested for a magnet, and the other methods have spin only where it found one. In a bond or a structure the slab's atoms are marked (s) and the layer's (l), and z is from the slab's highest atom under the layer alone. Atoms count as bonded within 1.22 times the sum of their covalent radii plus 0.1 Å, and hollows of different stacking aren't told apart. Wavenumbers are with the slab held still, so by the reduced mass the stretch of a bond to one of its atoms is too low, by up to about half where that atom is much the lighter. The layer is held still too, so the stretch of a heavy atom's bond to one of its light atoms can be several times too low. The layer's copies are spectators, and whatever the equation names is added to them. Every structure has that same count, which stay whole on the slab but are arranged anew, and its energy is taken against the layer alone, as its own search arranged it, which needn't be the lowest way. What is added can squeeze the spectators into the rest of a small cell, which can cost more than on a wide face at this coverage. Only a metal atom that is added, bare or in a complex, may bond to spectators, and not if one of its ligands is their like. Any other bond to one counts as another species, and so as another step. Whether such a layer would form, or last at a process's temperature, isn't tested here.", "the_layer_alone_in_rev-vdW-DF2": {"copies_by_their_bonds": {"Cl to 3 Mo": 6}}, "known_errors": ["Against 9 binding energies of H, O and small molecules on Ru, Rh and Ir, derived from measurements, the mean absolute error was 0.33 eV (29% of the mean size) in rev-vdW-DF2, 0.49 (43%) in r²SCAN+rVV10, 0.33 (29%) in optB88-vdW and 0.29 (25%) in RPBE. In rev-vdW-DF2, all of them were too strong. RPBE's error is mostly that of NH₃ and two alkanes, which it binds too weakly or not at all. In rev-vdW-DF2, 7 differences between them of over 0.2 eV (0.61 on average) were 25% off, and 100% had the right sign. So rev-vdW-DF2 missed our pass mark (0.2 eV and 25%, with differences under 50% off and 85% right in sign). Trends between faces are barely tested. No measured case had a halogen, a precursor or a large ligand, or was on Mo or a compound.", "That check is of clean faces. Among spectators only two values were checked, water's binding among O on Ru and CO's barrier to burning among O on Rh (with 0.44 of a layer, against the measured 0.5), and the mean absolute error was 0.18 eV (20% of the mean size) in rev-vdW-DF2, 0.33 (37%) in r²SCAN+rVV10, 0.18 (21%) in optB88-vdW and 0.27 (30%) in RPBE. These are too few for a pass.", "A lower arrangement may exist. A fragment that is no step's reactant has seldom had such a start.", "Of 161 random states and tops on covered faces, a search twice as long from another seed found one lower by over 0.1 eV for 29 (18%), by 1.12 eV at most, and only a higher one for 25. It found one for 1 of the 2 that had none.", "In 14 random cases with no spin in the narrower cells, VASP's r²SCAN+rVV10 gave the saddles' heights over their two ends within 0.008 eV of this program's on average (1.0% of their mean size), and 0.04 eV at worst."], "search": "The learned potential PET-MAD relaxed 56 starts, and then 64 changes to the lowest. The starts brought the free molecule down onto the layer or into a hole in it, so a lower form may lie behind a barrier. Some were set aside, as it broke up (39 starts). Another learned potential relaxed the lowest again. DFT relaxed 3 of the proposed structures.", "reaction": "Si2H6(g) → Si2H6*", "its_energy_eV": {"covered": {"rev-vdW-DF2": -2.67, "r²SCAN+rVV10": -3.08, "optB88-vdW": -2.37, "RPBE": -1.25, "range": "1.83 eV, 78% of their mean size (0.71 eV without RPBE)", "signs": "agree"}}, "entrance": "PET-MAD pressed the molecule through the layer onto the slab and lifted it off in several ways, and DFT relaxed only the highest point of the lowest one or two, with the height of its centre held and springs that keep its bonds from stretching far, which can raise it. A point whose layer then moved by over 0.8 Å is passed over, so the easiest way in may be lower. It lay 4.0 Å from the slab, and at -0.22 eV against the free molecule in rev-vdW-DF2. So no clear barrier over the gas was seen, but the potential may hide one further in.", "in_rev-vdW-DF2": {"bonded": "Si to 3 Mo; H to 1 Mo (×3); Si to 2 Mo", "bonds_to_the_slab_Å": {"Si1–Mo(s)": [2.5, 2.54, 2.56], "H3–Mo(s)": [1.85], "H4–Mo(s)": [1.85], "Si5–Mo(s)": [2.56, 2.65], "H7–Mo(s)": [1.88]}, "own_bonds_Å": {"Si1–H2": 1.5, "Si1–H3": 1.69, "Si1–H4": 1.73, "Si1–Si5": 2.85, "Si5–H6": 1.5, "Si5–H7": 1.64, "Si5–H8": 1.5}, "bader_charge_e": -0.69, "bader_charges_e": {"Si1": 1.22, "H2": -0.61, "H3": -0.54, "H4": -0.5, "Si5": 1.6, "H6": -0.64, "H7": -0.57, "H8": -0.64}, "work_function_eV": {"the_layer_alone": 4.61, "with_it": 4.71}, "wavenumbers_cm-1": "161 186 189 236 290 339 345 366 503 549 594 596 632 691 974 1035 1163 1351 1425 1460 1466 2104 2115 2124", "to_the_nearest_spectators_Å": ["H7–Cl(l) 2.79", "H4–Cl(l) 3.08", "H3–Cl(l) 3.38"], "structure_Å": "Si1 0.00 0.00 1.82; H2 0.08 0.00 3.32; H3 -0.46 -1.63 1.76; H4 -1.49 0.87 1.77; Si5 2.67 0.93 2.16; H6 2.75 -0.23 3.09; H7 4.26 1.01 1.78; H8 2.57 2.09 3.09; Mo(s) -1.37 0.99 -0.07; Mo(s) -0.43 -1.64 -0.10; Mo(s) 1.37 0.93 -0.05; Mo(s) 4.08 0.99 -0.09; Cl(l) 6.51 -0.64 1.87; Cl(l) -3.96 2.70 1.86; Cl(l) -3.27 -3.50 1.85"}, "notes": ["On the clean face it relaxed to SiH3SiH2* + H*."], "doubts": ["Some of these results are doubtful; see the notes after them."], "notes_on_the_results": {"doubts": ["On PET-MAD 39 of 56 starts of Si2H6* broke up, so it may split where it reaches the slab, as most of those starts put it in a ready hole in the layer. Its state is only the lowest that stayed whole."]}, "run_times": ["a search for a fragment's layers with the learned potential PET-MAD (80 atoms): 1,005 s on 16 vCPUs (AMD EPYC).", "anneals by molecular dynamics, and relaxations with a learned potential, and not DFT (70 atoms): 75 s on one shared H100.", "relaxations with a learned potential, and not DFT, 2 runs (70 to 78 atoms): 1 s each on one shared H100.", "rev-vdW-DF2 relaxation of a slab in our DFT code, 7 runs (70 to 78 atoms): 36 to 73 s each on 16 vCPUs (AMD EPYC).", "rev-vdW-DF2 single point on a slab in our DFT code, with a search for lower electronic states, 6 runs (70 to 78 atoms): 20 to 296 s each on 16 vCPUs (AMD EPYC).", "a search for a fragment's poses with the learned potential PET-MAD (72 atoms): 119 s on 16 vCPUs (AMD EPYC).", "a search for a fragment's poses among spectators with the learned potential PET-MAD, 2 runs (78 atoms): 424 to 684 s each on 16 vCPUs (AMD EPYC, Intel Xeon).", "r²SCAN+rVV10 single point on a slab in our DFT code, with a search for lower electronic states, 4 runs (70 to 78 atoms): 107 to 162 s each on 16 vCPUs (AMD EPYC).", "optB88-vdW single point on a slab in our DFT code, with a search for lower electronic states, 4 runs (70 to 78 atoms): 40 to 54 s each on 16 vCPUs (AMD EPYC).", "RPBE single point on a slab in our DFT code, with a search for lower electronic states, 4 runs (70 to 78 atoms): 29 to 47 s each on 16 vCPUs (AMD EPYC).", "rev-vdW-DF2 force constants of an adsorbate by finite differences in our DFT code, 2 runs (78 atoms): 267 to 302 s each on 16 vCPUs (AMD EPYC).", "rev-vdW-DF2 relaxation with a molecule's height held in our DFT code, with the learned potential PET-MAD choosing the steps, 2 runs (78 atoms): 75 to 95 s each on 16 vCPUs (AMD EPYC)."]}